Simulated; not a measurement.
{"formula": "Ba2SrCaAu", "space_group": "P4/mmm", "property": "orbital make-up of the electronic states", "method": {"name": "r²SCAN, with Löwdin's projections of the states", "program": "our DFT code", "known_error": "In our tests on 61 crystals, our DFT code and VASP agreed within 0.05 eV on a centre and 1 point on a share nine times in ten, but another choice of orbitals often changes a share by 10 to 60% of itself, and typically moves a centre by 0.1 eV, or by 0.3 for an early metal's d and 0.7 for a metal's p."}, "notes": ["Our DFT code projects the states on free atoms' orbitals, made orthogonal by Löwdin's method, and our own script averages over energy, so counts and shares are approximate.", "A shell's centre is the mean energy of the middle 80% of its filled states, over all its element's atoms, and its marks are the means around their 10% and 90% points. Its count includes its share of the bonds, so a formally empty shell has one too.", "Energies are from the Fermi level, and states are counted down to −12 eV, or −17 for Ba 5p. A shell may have gaps between its marks, so its centre is a mean and needn't be a level. Weight in a distant band can pull a mark far out, and the centre too.", "Densities of states are of both spins, and are converged to about 5%, except beside narrow peaks and in dips. Those at the Fermi level are averaged over about 0.1 eV, so beside a steep edge they take in its tail.", "The rest of the states lies in shells that aren't named, such as most elements' outer s, or in no orbital, as between the atoms. Most metals' empty p shells aren't projected on, so their neighbours' counts and shares take in part of that weight.", "The empty d shells of Ba, Sr and Ca are projected on for the shares, and not for the counts.", "The d shells of Ba, Sr and Ca are wide enough to take in part of the neighbours' states, so their weight at the Fermi level can be too high.", "These states are calculated without spin–orbit coupling, which would split Au 5d and Ba 5p."], "structure": {"cell": {"a": 6.466, "c": 5.96}, "sites": [["Ba", "2e", 0, 0.5, 0.5], ["Sr", "1a", 0, 0, 0], ["Ca", "1c", 0.5, 0.5, 0], ["Au", "1d", 0.5, 0.5, 0.5]], "relaxed_in": "r²SCAN", "starting_structure": "a calculated one from the Alexandria database"}, "values": {"filled_shells": {"Ba 5p": {"electrons_per_atom": 6.0, "centre_eV": -14.54, "lower_mark_eV": -14.6, "upper_mark_eV": -14.5}, "Au 5d": {"electrons_per_atom": 9.8, "centre_eV": -5.07, "lower_mark_eV": -5.2, "upper_mark_eV": -4.9}}, "states_at_the_fermi_level_per_eV_per_atom": 0.72, "mean_states_per_eV_per_atom_in_ranges_from_the_fermi_level": {"−1.5 to 0 eV": 0.67, "−0.3 to 0 eV": 0.68, "0 to 0.3 eV": 1.26, "0 to 1.5 eV": 1.59}, "shares_at_the_fermi_level_percent": {"Ba 5d": 45, "Sr 4d": 23, "Ca 3d": 9, "Au 5d": 1, "the rest": 22}, "states_at_the_fermi_level_per_eV_per_atom_of_its_element": {"Ba 5d": 0.81, "Sr 4d": 0.84, "Ca 3d": 0.31, "Au 5d": 0.028}}, "ground_state": {"method": "r²SCAN", "program": "our DFT code", "energy_above_hull_meV_per_atom": 47, "magnetic_order": "none"}, "notes_on_the_results": {"notes": ["Within 1.5 eV of the Fermi level the density of states, per eV and atom and averaged over about 0.1 eV, is highest (2.00) at +0.75 eV. Within 1.5 eV of the Fermi level it is lowest (0.15) at the lower end of that range."]}, "run_times": {"this_property": ["Our DFT code, r²SCAN single point with density of states, 2 runs (5 atoms, 6×6×6 k-mesh, 1,100-point k-mesh for the density of states): 35 to 40 s each on 4 vCPUs (AMD EPYC).", "Of these, the runs added for the analysis of the shells (methods run: r²SCAN) used 2.3 vCPU-minutes.", "Of these, the runs added for the analysis of the Fermi level (methods run: r²SCAN) used 2.7 vCPU-minutes.", "A calculation may also rest on runs that weren't added for it."]}}